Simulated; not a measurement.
{"formula": "YCo2Al10", "space_group": "Cmcm", "property": "optical response and colour of a metal", "method": {"name": "r²SCAN", "program": "dft", "known_error": "In our tests on 21 metals, its reflectance near 633 nm missed the measured one by 4 percentage points in the median, but by 19 to 28 in copper, TiN and AuAl₂, and in an earlier test by 38 in VN."}, "notes": ["The spectrum is that of independent particles, without local fields or spin–orbit coupling. The free electrons' damping isn't calculated, but taken as 0.1 eV. The transitions between bands are smeared by 0.1 eV, and their lifetimes, which would smooth peaks and dips, are left out.", "A reflectance is a flat surface's at normal incidence, and the colour is that of its mirror reflection in daylight. They and ε are means over polarisations. The film is free-standing and has that mean ε, and the sunlight is AM1.5G. The sphere is far smaller than the wavelength, and a value for a range is a mean over photon energy. The dip is the lowest clear local minimum from 390 to 750 nm, and its place is only rough.", "The lowest plasmon is taken as the first energy at which ε₁ rises through zero with an ε₂ under 2, or under 5 if that zero is sharp. The strongest peak of energy loss can lie far higher. Over 8 eV ε₁ often grazes zero, so the plasmon can be many eV wide, and another zero could have counted. Its energy hasn't been tested against measurement.", "The remaining notes are on the crystal's structure and ground state.", "r²SCAN puts the magnetic metals Cr, Fe and Co too low in energy beside many of their compounds, so one that has been made can seem unstable, most of all where that element is among its competing phases."], "values": {"unscreened_plasma_energy_of_free_electrons_eV": 2.71, "least_unscreened_plasma_energy_over_polarisations_eV": 2.36, "polarisation_of_plasmon_and_onset": "along c", "lowest_plasmon_eV": 16.61, "interband_onset_eV": null, "reflectance_percent": {"450 nm": 59, "550 nm": 61, "633 nm": 62, "650 nm": 63}, "permittivity_at_633_nm": {"ε1": -0.24, "ε2": 35}, "dip_in_reflectance": {"wavelength_nm": 440, "reflectance_percent": 59}, "interband_ε2": {"0.5 eV": 75, "0.75 eV": 59, "1 eV": 50, "1.25 eV": 39, "1.5 eV": 37, "2 eV": 34, "3 eV": 23, "5 eV": 8.7}, "plasmonic_quality_−ε1/ε2_at_633_nm": 0.01, "colour_CIELAB": {"L*": 83, "a*": 0, "b*": 2, "C*": 2}, "sunlight_absorbed_by_an_opaque_piece_percent": 38, "daylight_through_a_10_nm_film_percent": 14, "width_of_hyperbolic_range_eV": 0.0, "absorption_of_a_small_sphere_in_water_um2_per_um3": {"400 to 700 nm": 9.6, "700 to 1350 nm": 3.3}, "mean_interband_ε2_from_800_to_2500_nm": 50}, "structure": {"cell": {"a": 8.825, "b": 10.083, "c": 8.897}, "sites": [["Y", "4c", 0, 0.1255, 0.25], ["Co", "8d", 0.25, 0.25, 0], ["Al", "8e", 0.2252, 0, 0], ["Al", "8f", 0, 0.1577, 0.5983], ["Al", "8f", 0, 0.3765, 0.052], ["Al", "8g", 0.149, 0.6269, 0.25], ["Al", "8g", 0.2298, 0.3625, 0.25]], "relaxed_in": "r²SCAN", "starting_structure": "a guess, made by putting other elements into another crystal's structure, and relaxing or resizing it with learned potentials"}, "ground_state": {"method": "r²SCAN", "program": "dft", "energy_above_hull_meV_per_atom": 2, "magnetic_order": "none"}, "notes_on_the_results": {"notes": ["The free electrons' plasma energy is 2.71 eV (2.9 along a, 2.4 along b and 2.9 along c). The plasmon is given for light polarised along c, where the crystal conducts best. That polarisation's ε₁ first rises through zero at 0.52 eV, but with an ε₂ of 79 that is too damped to count as a plasmon. The lowest zero that is sharp, or has little loss, is the plasmon at 16.61 eV.", "For light polarised along c, the ε₂ of the transitions between bands is already over 1 at 0.3 eV, the lowest energy that is looked at, so no onset is given. A clear window, in which it stays under 1 just above the plasmon, is looked for only where the plasmon lies under 5 eV.", "At 633 nm, by axis, ε is −0.43 + 35i along a, 1.6 + 31i along b and −1.9 + 40i along c. Depending on the polarisation, it reflects 62% along a, 59% along b and 65% along c, a contrast of 5 points by the unrounded values.", "The absorption of a small sphere of it in water has no strong, clear peak between 0.5 and 5 eV, but rises to 46 μm² per μm³ by 5 eV. The sphere's plasmon needs ε₁ near −3.5 and a small ε₂.", "From 1.85 eV to 2.70 eV, ε₁ is negative for one polarisation and positive for another, and that is the widest of several such stretches. But to count as hyperbolic it has to be larger in size than ε₂ in both, and no such range is 0.05 eV wide. Within that stretch it comes nearest at 2.52 eV, where ε is −2.6 + 26i along a, 2.1 + 25i along b and −6.2 + 25i along c."]}, "run_times": {"this_property": ["r²SCAN single point with independent-particle optics (26 atoms, 150 k-points, 75-point k-mesh for the optics, 227 bands, k·p interpolation between the k-points): 70 s on 16 vCPUs (AMD EPYC)."]}}